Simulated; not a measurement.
{"material": "amorphous Zr₀.₈Hf₀.₂O₂ on 4H-SiC", "family": "amorphous insulators on GaN and silicon carbide", "design": {"channel": "4H-SiC", "host": "Zr", "guest": "Hf", "share": 0.2, "nitrogen": 0}, "what": "one cell of amorphous Zr₀.₈Hf₀.₂O₂", "formula": "Hf7Zr28O70", "method": "Quenched from the melt with the learned potential PET-MAD, which also gave the vibrations, and relaxed with its cell in r²SCAN (our DFT code). The gap with vibrations is from one snapshot, so its difference from the gap at rest is noisy. A gap is at Γ. It passes over one filled level for every 20 anions, and up to as many empty ones that are spread over fewer than ten atoms. The optical permittivity is from r²SCAN in VASP.", "check_against_measurements": {"summary": "Barriers for holes were compared with 18 photoemission values from three groups, mostly of simple oxides on GaN. A change of insulator within one group's values was 0.63 eV off, against 1.03 eV for predicting no change, but among the metal oxides alone it was hardly better than predicting no change. Barriers for electrons failed the same check (1.6 eV off, no better than no change), and oxynitrides, the interface's own dipole and the other properties are unchecked.", "properties": {"barrier for holes": {"bar": "missed, with an error in a change of 0.63 eV, where 0.5 was allowed and predicting no change gives 1.03", "least_change_taken_as_resolved": "0.65 eV"}}, "failed": {"barrier for electrons": "an error in a change of 1.63 eV, against a bar of 0.50 and 1.60 for predicting no change"}}, "known_limit": "Against 12 measured cases on GaN and SiC, ten of this method's conduction edges were within about 0.8 eV, as often high as low. MgO's was about 3 eV too low, and that of an oxide of Al and Ti 1.5 eV too high. So a change in the barrier for electrons between insulators was no better than predicting none.", "caveats": ["By our own rule, a cell is partly crystallised if its cations' strongest Bragg peak is over half a perfect crystal's. Glassy ones have 0.15 to 0.4 of it, and some lie between.", "The hybrid's gaps of these glasses can miss those of real films by about 2 eV either way. Silica's is 9.9 eV against a measured 8.9 (Afanas'ev and Stesmans, 2000), and MgO's barriers on GaN are 2.3 eV for holes and 0.1 for electrons, against a measured 1.2 and 2.8 (Supardan and colleagues, 2019)."], "quench_ps": 14.1, "partly_crystallised": false, "density_g_cm3": 6.13, "optical_permittivity_zz": 4.498, "gap_ev": {"r2scan": 4.286, "hse06": 5.384, "dielectric_dependent_pbe0": 5.886, "dielectric_dependent_pbe0_with_vibrations": 5.607}, "cations": {"Hf": {"anions_around": 6.714, "median_bond_angstrom": 2.104}, "Zr": {"anions_around": 6.75, "median_bond_angstrom": 2.145}}, "largest_force_left_ev_angstrom": 0.021, "structure_from_learned_potential": {"lattice_angstrom": [[11.03, 0.0, 0.0], [0.0, 11.03, 0.0], [0.0, 0.0, 11.03]], "sites_fractional": [["Zr", 0.1983, 0.9481, 0.492], ["O", 0.883, 0.8734, 0.9589], ["Zr", 0.4762, 0.6673, 0.0798], ["Zr", 0.836, 0.4638, 0.8259], ["Hf", 0.8049, 0.6888, 0.5429], ["O", 0.0827, 0.7403, 0.9664], ["O", 0.3734, 0.5447, 0.2368], ["Zr", 0.7249, 0.1485, 0.8348], ["Zr", 0.6907, 0.9324, 0.6538], ["O", 0.9404, 0.6079, 0.8527], ["Zr", 0.0214, 0.5726, 0.0321], ["O", 0.7241, 0.329, 0.9011], ["O", 0.6058, 0.1067, 0.6628], ["O", 0.955, 0.2986, 0.433], ["O", 0.8787, 0.3138, 0.7126], ["O", 0.438, 0.1595, 0.5078], ["O", 0.752, 0.1168, 0.0283], ["Zr", 0.7827, 0.589, 0.2552], ["O", 0.5401, 0.22, 0.8471], ["O", 0.723, 0.7299, 0.3655], ["O", 0.7952, 0.1019, 0.3659], ["Zr", 0.2643, 0.6564, 0.857], ["O", 0.1219, 0.9834, 0.988], ["Hf", 0.9924, 0.1514, 0.7273], ["Hf", 0.485, 0.8952, 0.9061], ["O", 0.6163, 0.9697, 0.4766], ["Zr", 0.231, 0.6559, 0.3015], ["O", 0.6151, 0.9239, 0.2314], ["O", 0.3634, 0.3075, 0.6919], ["O", 0.1453, 0.7393, 0.7416], ["O", 0.7771, 0.5372, 0.6591], ["O", 0.598, 0.6105, 0.2194], ["O", 0.5408, 0.4805, 0.4173], ["O", 0.6949, 0.3053, 0.5316], ["Hf", 0.1271, 0.6303, 0.5874], ["O", 0.4581, 0.6569, 0.8742], ["O", 0.538, 0.2371, 0.3186], ["Zr", 0.6067, 0.6623, 0.7535], ["Hf", 0.753, 0.9212, 0.3552], ["O", 0.0247, 0.4756, 0.5939], ["O", 0.3131, 0.355, 0.4543], ["O", 0.7728, 0.7714, 0.7336], ["Zr", 0.0577, 0.1575, 0.0346], ["Zr", 0.4373, 0.181, 0.0295], ["O", 0.6121, 0.7881, 0.0034], ["Zr", 0.6223, 0.1604, 0.462], ["O", 0.5269, 0.4857, 0.7165], ["O", 0.0474, 0.0399, 0.1883], ["Zr", 0.8457, 0.3981, 0.545], ["O", 0.9025, 0.658, 0.1444], ["O", 0.3718, 0.3161, 0.1862], ["O", 0.9013, 0.4307, 0.0068], ["O", 0.1525, 0.1716, 0.8413], ["Zr", 0.2172, 0.3474, 0.796], ["Zr", 0.4276, 0.1389, 0.6931], ["O", 0.1684, 0.2887, 0.0571], ["O", 0.5393, 0.8417, 0.7329], ["O", 0.969, 0.7143, 0.6147], ["O", 0.3926, 0.8376, 0.0695], ["O", 0.8165, 0.873, 0.5229], ["Zr", 0.7251, 0.9345, 0.0516], ["O", 0.1215, 0.2664, 0.6396], ["O", 0.2578, 0.5231, 0.6963], ["O", 0.826, 0.0666, 0.6975], ["Zr", 0.0214, 0.8689, 0.1065], ["Zr", 0.9622, 0.7853, 0.804], ["O", 0.615, 0.6903, 0.5647], ["O", 0.1333, 0.5251, 0.1725], ["O", 0.1318, 0.7799, 0.2184], ["O", 0.9265, 0.1751, 0.8958], ["O", 0.3163, 0.8363, 0.8519], ["Zr", 0.3417, 0.1959, 0.3421], ["O", 0.183, 0.7696, 0.4691], ["Zr", 0.2067, 0.9756, 0.8244], ["Hf", 0.9797, 0.1417, 0.3283], ["O", 0.8482, 0.5472, 0.4222], ["Zr", 0.7839, 0.2953, 0.0822], ["O", 0.3594, 0.342, 0.9276], ["Zr", 0.4326, 0.9377, 0.2115], ["O", 0.8494, 0.9024, 0.1943], ["O", 0.9322, 0.2341, 0.1652], ["O", 0.1538, 0.5388, 0.4206], ["Zr", 0.5248, 0.6646, 0.4001], ["O", 0.1561, 0.2225, 0.3488], ["O", 0.3786, 0.6249, 0.5069], ["Zr", 0.5466, 0.4059, 0.8882], ["O", 0.3185, 0.0024, 0.37], ["O", 0.2984, 0.6262, 0.035], ["O", 0.4052, 0.7689, 0.2996], ["O", 0.7294, 0.414, 0.2165], ["O", 0.2801, 0.0164, 0.6465], ["O", 0.3784, 0.0595, 0.868], ["O", 0.161, 0.4886, 0.9125], ["Hf", 0.1267, 0.3601, 0.478], ["O", 0.5304, 0.0215, 0.0449], ["O", 0.0416, 0.9668, 0.7408], ["Zr", 0.5316, 0.4098, 0.2311], ["O", 0.6646, 0.9783, 0.8599], ["O", 0.5819, 0.283, 0.0805], ["O", 0.3497, 0.0971, 0.1699], ["Zr", 0.2763, 0.4418, 0.0866], ["O", 0.0442, 0.0266, 0.4576], ["O", 0.681, 0.5493, 0.8847], ["Zr", 0.4167, 0.4597, 0.5663], ["O", 0.4919, 0.484, 0.0496]]}, "structure_after_r2scan": {"lattice_angstrom": [[11.117, -0.115, 0.16], [-0.115, 11.179, -0.03], [0.16, -0.03, 10.735]], "sites_fractional": [["Zr", 0.1894, 0.9461, 0.5036], ["O", 0.8838, 0.8723, 0.9523], ["Zr", 0.4727, 0.6724, 0.0882], ["Zr", 0.8362, 0.4643, 0.8229], ["Hf", 0.8069, 0.6895, 0.5414], ["O", 0.0848, 0.7395, 0.9657], ["O", 0.3695, 0.5387, 0.2451], ["Zr", 0.7333, 0.1573, 0.8254], ["Zr", 0.6938, 0.933, 0.6545], ["O", 0.9472, 0.6037, 0.8501], ["Zr", 0.0236, 0.5711, 0.0331], ["O", 0.7283, 0.3307, 0.9048], ["O", 0.6135, 0.1101, 0.6577], ["O", 0.9569, 0.3046, 0.4271], ["O", 0.8627, 0.3114, 0.7073], ["O", 0.4409, 0.1565, 0.5078], ["O", 0.7545, 0.1216, 0.0274], ["Zr", 0.7792, 0.5899, 0.25], ["O", 0.5455, 0.2213, 0.8448], ["O", 0.724, 0.7297, 0.362], ["O", 0.7986, 0.0975, 0.3667], ["Zr", 0.2649, 0.6613, 0.8637], ["O", 0.1159, 0.981, 0.9882], ["Hf", 0.0024, 0.1343, 0.7056], ["Hf", 0.4856, 0.901, 0.9076], ["O", 0.6154, 0.9656, 0.478], ["Zr", 0.2293, 0.6592, 0.2937], ["O", 0.6142, 0.9258, 0.2299], ["O", 0.3593, 0.3007, 0.6968], ["O", 0.152, 0.736, 0.74], ["O", 0.7776, 0.5379, 0.6582], ["O", 0.5953, 0.6088, 0.2196], ["O", 0.5349, 0.4822, 0.4225], ["O", 0.6933, 0.3072, 0.5143], ["Hf", 0.1285, 0.6278, 0.5873], ["O", 0.4533, 0.657, 0.8783], ["O", 0.5345, 0.236, 0.3139], ["Zr", 0.6078, 0.6634, 0.7605], ["Hf", 0.7496, 0.9175, 0.3532], ["O", 0.0189, 0.4781, 0.5913], ["O", 0.3125, 0.3509, 0.4589], ["O", 0.7748, 0.7697, 0.7343], ["Zr", 0.0521, 0.1532, 0.0268], ["Zr", 0.4392, 0.182, 0.0315], ["O", 0.6104, 0.792, 0.9989], ["Zr", 0.6242, 0.1584, 0.4548], ["O", 0.5258, 0.4854, 0.7211], ["O", 0.0414, 0.0376, 0.1942], ["Zr", 0.8426, 0.3995, 0.5387], ["O", 0.9044, 0.6641, 0.1414], ["O", 0.3653, 0.3137, 0.186], ["O", 0.902, 0.4318, 0.0102], ["O", 0.1567, 0.1555, 0.8299], ["Zr", 0.2149, 0.3376, 0.8116], ["Zr", 0.4333, 0.1405, 0.6951], ["O", 0.1628, 0.2915, 0.0244], ["O", 0.5441, 0.8401, 0.735], ["O", 0.972, 0.7148, 0.6099], ["O", 0.394, 0.8431, 0.0712], ["O", 0.8196, 0.8722, 0.5195], ["Zr", 0.7247, 0.9393, 0.0453], ["O", 0.116, 0.2753, 0.6444], ["O", 0.2524, 0.5131, 0.6949], ["O", 0.8321, 0.0646, 0.6878], ["Zr", 0.0157, 0.8646, 0.1076], ["Zr", 0.9633, 0.7804, 0.8014], ["O", 0.6187, 0.6879, 0.5681], ["O", 0.129, 0.5184, 0.1757], ["O", 0.1222, 0.7783, 0.2198], ["O", 0.9333, 0.1691, 0.8823], ["O", 0.3201, 0.8378, 0.853], ["Zr", 0.339, 0.1946, 0.3465], ["O", 0.184, 0.7692, 0.4659], ["Zr", 0.21, 0.9713, 0.825], ["Hf", 0.9814, 0.1441, 0.3329], ["O", 0.8478, 0.5499, 0.4159], ["Zr", 0.7847, 0.2967, 0.0875], ["O", 0.365, 0.3405, 0.931], ["Zr", 0.433, 0.9411, 0.2163], ["O", 0.8446, 0.9018, 0.1883], ["O", 0.935, 0.2339, 0.164], ["O", 0.1637, 0.5381, 0.4196], ["Zr", 0.5217, 0.6625, 0.407], ["O", 0.1566, 0.2253, 0.3448], ["O", 0.3804, 0.6288, 0.5206], ["Zr", 0.5506, 0.4048, 0.8937], ["O", 0.3089, 0.0008, 0.3763], ["O", 0.2939, 0.6359, 0.0541], ["O", 0.4086, 0.7635, 0.2917], ["O", 0.7235, 0.4148, 0.2201], ["O", 0.2877, 0.012, 0.6458], ["O", 0.3802, 0.0594, 0.8718], ["O", 0.1706, 0.4949, 0.9198], ["Hf", 0.1267, 0.3635, 0.4777], ["O", 0.5327, 0.0262, 0.0486], ["O", 0.0513, 0.9548, 0.7299], ["Zr", 0.5249, 0.4119, 0.2337], ["O", 0.6686, 0.9853, 0.8556], ["O", 0.579, 0.2916, 0.0777], ["O", 0.347, 0.0949, 0.1717], ["Zr", 0.2767, 0.4428, 0.0893], ["O", 0.0462, 0.0546, 0.4916], ["O", 0.6817, 0.5485, 0.8897], ["Zr", 0.408, 0.4597, 0.5774], ["O", 0.4834, 0.4892, 0.0515]]}, "run_times": ["r²SCAN and HSE06 on the channel's crystal in our DFT code (8 atoms): 8 s on 16 vCPUs (Intel Xeon).", "melt, quench and vibrations of the glass with PET-MAD, 6 runs (105 atoms): 776 to 2,480 s each on 4 vCPUs (AMD EPYC, Intel Xeon).", "r²SCAN relaxation of the glass in our DFT code, 6 runs (105 atoms): 126 to 591 s each on 16 vCPUs (AMD EPYC, Intel Xeon).", "levels of the glass in our DFT code, once with HSE06 and twice with dielectric-dependent PBE0, 6 runs (105 atoms): 230 to 538 s each on 16 vCPUs (AMD EPYC, Intel Xeon).", "melt and quench of the insulator on the channel with PET-MAD, 10 runs (270 atoms): 775 to 1,828 s each on 16 vCPUs (AMD EPYC, Intel Xeon).", "r²SCAN relaxation of the stack in our DFT code, 10 runs (366 atoms): 192 to 492 s each on 16 vCPUs (AMD EPYC, Intel Xeon)."]}